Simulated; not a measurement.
{"formula": "CaRuRhGe2", "space_group": "I-4m2", "property": "orbital make-up of the electronic states", "method": {"name": "r²SCAN, with Löwdin's projections of the states", "program": "our DFT code", "known_error": "In our tests on 61 crystals, our DFT code and VASP agreed within 0.05 eV on a centre and 1 point on a share nine times in ten, but another choice of orbitals often changes a share by 10 to 60% of itself, and typically moves a centre by 0.1 eV, or by 0.3 for an early metal's d and 0.7 for a metal's p."}, "notes": ["Our DFT code projects the states on free atoms' orbitals, made orthogonal by Löwdin's method, and our own script averages over energy, so counts and shares are approximate.", "A shell's centre is the mean energy of the middle 80% of its filled states, over all its element's atoms, and its marks are the means around their 10% and 90% points. Its count includes its share of the bonds, so a formally empty shell has one too.", "Energies are from the Fermi level, and states are counted down to −12 eV, or −17 for Ge 4s and Ge 4p. A shell may have gaps between its marks, so its centre is a mean and needn't be a level. Weight in a distant band can pull a mark far out, and the centre too.", "Densities of states are of both spins, and are converged to about 5%, except beside narrow peaks and in dips. Those at the Fermi level are averaged over about 0.1 eV, so beside a steep edge they take in its tail.", "The rest of the states lies in shells that aren't named, such as most elements' outer s, or in no orbital, as between the atoms. Most metals' empty p shells aren't projected on, so their neighbours' counts and shares take in part of that weight.", "The empty d shell of Ca is projected on for the shares, and not for the counts.", "The d shell of Ca is wide enough to take in part of the neighbours' states, so its weight at the Fermi level can be too high."], "values": {"filled_shells": {"Ru 4d": {"electrons_per_atom": 7.6, "centre_eV": -2.24, "lower_mark_eV": -4.7, "upper_mark_eV": -0.8}, "Rh 4d": {"electrons_per_atom": 8.5, "centre_eV": -2.78, "lower_mark_eV": -4.8, "upper_mark_eV": -1.2}, "Ge 4s": {"electrons_per_atom": 1.4, "centre_eV": -9.18, "lower_mark_eV": -10.5, "upper_mark_eV": -4.6}, "Ge 4p": {"electrons_per_atom": 2.9, "centre_eV": -3.47, "lower_mark_eV": -5.7, "upper_mark_eV": -1.2}}, "states_at_the_fermi_level_per_eV_per_atom": 0.46, "mean_states_per_eV_per_atom_in_ranges_from_the_fermi_level": {"−1.5 to 0 eV": 0.69, "−0.3 to 0 eV": 0.52, "0 to 0.3 eV": 0.34, "0 to 1.5 eV": 0.41}, "shares_at_the_fermi_level_percent": {"Ru 4d": 35, "Ge 4p": 22, "Ca 3d": 16, "Rh 4d": 14, "Ge 4s": 6, "the rest": 8}, "states_at_the_fermi_level_per_eV_per_atom_of_its_element": {"Ca 3d": 0.36, "Ru 4d": 0.8, "Rh 4d": 0.33, "Ge 4s": 0.066, "Ge 4p": 0.25}}, "structure": {"cell": {"a": 4.209, "c": 10.144}, "sites": [["Ca", "2a", 0, 0, 0], ["Ru", "2c", 0, 0.5, 0.25], ["Rh", "2d", 0, 0.5, 0.75], ["Ge", "4e", 0, 0, 0.3691]], "relaxed_in": "r²SCAN", "starting_structure": "a calculated one from the Open Quantum Materials Database"}, "ground_state": {"method": "r²SCAN", "program": "our DFT code", "energy_above_hull_meV_per_atom": 0, "magnetic_order": "none"}, "notes_on_the_results": {"notes": ["Within 1.5 eV of the Fermi level the density of states, per eV and atom and averaged over about 0.1 eV, is highest (1.31) at the lower end of that range. Within 1.5 eV of the Fermi level it is lowest (0.28) at +0.55 eV."]}, "run_times": {"this_property": ["Our DFT code, r²SCAN single point with density of states, 2 runs (5 atoms, 9×9×9 k-mesh, 17×17×17 k-mesh for the density of states): 50 to 54 s each on 4 vCPUs (AMD EPYC).", "Of these, the runs added for the analysis of the shells (methods run: r²SCAN) used 3.6 vCPU-minutes.", "Of these, the runs added for the analysis of the Fermi level (methods run: r²SCAN) used 3.3 vCPU-minutes.", "A calculation may also rest on runs that weren't added for it."]}}